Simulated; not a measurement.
{"formula": "HfMoCo4", "space_group": "F-43m", "property": "orbital make-up of the electronic states", "method": {"name": "r²SCAN, with Löwdin's projections of the states", "program": "our DFT code", "known_error": "In our tests on 61 crystals, our DFT code and VASP agreed within 0.05 eV on a centre and 1 point on a share nine times in ten, but another choice of orbitals often changes a share by 10 to 60% of itself, and typically moves a centre by 0.1 eV, or by 0.3 for an early metal's d and 0.7 for a metal's p."}, "notes": ["Our DFT code projects the states on free atoms' orbitals, made orthogonal by Löwdin's method, and our own script averages over energy, so counts and shares are approximate.", "A shell's centre is the mean energy of the middle 80% of its filled states, over all its element's atoms, and its marks are the means around their 10% and 90% points. Its count includes its share of the bonds, so a formally empty shell has one too.", "Energies are from the Fermi level, and states are counted down to −12 eV, or −17 for Hf 5d and Mo 4d. A shell may have gaps between its marks, so its centre is a mean and needn't be a level. Weight in a distant band can pull a mark far out, and the centre too.", "Densities of states are of both spins, and are converged to about 5%, except beside narrow peaks and in dips. Those at the Fermi level are averaged over about 0.1 eV, so beside a steep edge they take in its tail.", "The rest of the states lies in shells that aren't named, such as most elements' outer s, or in no orbital, as between the atoms. Most metals' empty p shells aren't projected on, so their neighbours' counts and shares take in part of that weight.", "These states are calculated without spin–orbit coupling, which would split Hf 5d.", "The remaining notes are on the crystal's structure and ground state.", "r²SCAN puts the magnetic metals Cr, Fe and Co too low in energy beside many of their compounds, so one that has been made can seem unstable, most of all where that element is among its competing phases.", "r²SCAN can give a metal moments that are too large, or that the real one lacks, and can choose the wrong order."], "values": {"filled_shells": {"Hf 5d": {"electrons_per_atom": 3.2, "centre_eV": -2.61, "lower_mark_eV": -5.1, "upper_mark_eV": -0.5}, "Mo 4d": {"electrons_per_atom": 5.5, "centre_eV": -2.05, "lower_mark_eV": -4.7, "upper_mark_eV": -0.3}, "Co 3d": {"electrons_per_atom": 7.7, "centre_eV": -2.69, "lower_mark_eV": -4.5, "upper_mark_eV": -0.8}}, "states_at_the_fermi_level_per_eV_per_atom": 0.91, "mean_states_per_eV_per_atom_in_ranges_from_the_fermi_level": {"−1.5 to 0 eV": 1.08, "−0.3 to 0 eV": 1.26, "0 to 0.3 eV": 0.57, "0 to 1.5 eV": 0.98}, "shares_at_the_fermi_level_percent": {"Co 3d": 69, "Mo 4d": 21, "Hf 5d": 6, "the rest": 5}, "states_at_the_fermi_level_per_eV_per_atom_of_its_element": {"Hf 5d": 0.31, "Mo 4d": 1.13, "Co 3d": 0.93}}, "structure": {"cell": {"a": 6.8}, "sites": [["Hf", "4a", 0, 0, 0], ["Mo", "4c", 0.25, 0.25, 0.25], ["Co", "16e", 0.6247, 0.6247, 0.6247]], "relaxed_in": "r²SCAN", "starting_structure": "a calculated one from the Alexandria database"}, "ground_state": {"method": "r²SCAN", "program": "our DFT code", "energy_above_hull_meV_per_atom": 93, "magnetic_order": "ferromagnetic"}, "notes_on_the_results": {"notes": ["Within 1.5 eV of the Fermi level the density of states, per eV and atom and averaged over about 0.1 eV, is highest (1.47) at −1.40 eV. Within 1.5 eV of the Fermi level it is lowest (0.48) at +0.20 eV."]}, "run_times": {"this_property": ["Our DFT code, r²SCAN single point with density of states (6 atoms, 9×9×9 k-mesh, 17×17×17 k-mesh for the density of states, spin-polarised): 2.0 min on 4 vCPUs (Intel Xeon)."]}}